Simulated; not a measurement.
{"formula": "C12H20Ca2CuN6O22", "space_group": "P-1", "property": "electric field gradients and quadrupole couplings", "method": {"name": "r²SCAN+U+rVV10 (U = 3 eV on Cu)", "program": "dft", "known_error": "In our tests on 74 crystals, none a known magnet or with a U, 83 quadrupole couplings lay typically 10% from the measured ones, but small ones can be far off, and in four salts with nearly degenerate d orbitals Fe's Mössbauer splittings were mostly 1.6 to 3 times too large."}, "notes": ["The gradients are for atoms at rest. Vzz is the tensor's principal value of largest size. A coupling is the size of eQVzz/h, for the isotope's tabulated quadrupole moment Q (Stone, IAEA, INDC(NDS)-0833, 2021). A site's number counts its element's sites in the structure's order.", "The gradients are those of the magnetic state, whose order, uneven filling of the orbitals or slight distortion can give a site a gradient or an asymmetry that the structure's symmetry forbids. Where it makes a site's atoms differ, the largest is given. An NQR line leaves out the hyperfine field of that order, which would split it.", "Our tests had no ²H, and no ¹⁴N in a molecule. Where water or a CH₃, NH₃ or NH₄ group turns, a measured coupling is an average, and can be far smaller.", "The remaining notes are on the crystal's structure and ground state.", "In our tests on ten oxides and oxychlorides of divalent Cu, the gap in r²SCAN with a U missed measured ones by 0.4 eV on average, and was from 1.0 too narrow to 0.4 too wide.", "r²SCAN+U+rVV10 can choose the wrong magnetic order, or give one to a crystal that really has none."], "caution": "Some of these results are doubtful; see the notes after them.", "values": {"sites": {"Ca": {"Vzz_1e21_V_per_m2": 1.49, "asymmetry": 0.84, "isotope": "43Ca", "quadrupole_coupling_size_MHz": 1.47, "highest_NQR_line_MHz": 0.291}, "Cu": {"Vzz_1e21_V_per_m2": -15.0, "asymmetry": 0.28, "Vzz_axis": "at 90° to its shortest bond (to O)", "isotope": "63Cu", "quadrupole_coupling_size_MHz": 79.7, "highest_NQR_line_MHz": 40.4}, "C1": {"Vzz_1e21_V_per_m2": 3.28, "asymmetry": 0.42}, "C2": {"Vzz_1e21_V_per_m2": -2.11, "asymmetry": 0.96}, "C3": {"Vzz_1e21_V_per_m2": 3.39, "asymmetry": 0.82}, "C4": {"Vzz_1e21_V_per_m2": 2.95, "asymmetry": 0.58}, "C5": {"Vzz_1e21_V_per_m2": 3.59, "asymmetry": 0.13}, "C6": {"Vzz_1e21_V_per_m2": 3.71, "asymmetry": 0.67}, "O1": {"Vzz_1e21_V_per_m2": -12.7, "asymmetry": 0.91, "isotope": "17O", "quadrupole_coupling_size_MHz": 7.88, "highest_NQR_line_MHz": 2.11}, "O2": {"Vzz_1e21_V_per_m2": 10.2, "asymmetry": 0.49, "isotope": "17O", "quadrupole_coupling_size_MHz": 6.34, "highest_NQR_line_MHz": 1.82}, "O3": {"Vzz_1e21_V_per_m2": -12.3, "asymmetry": 0.44, "isotope": "17O", "quadrupole_coupling_size_MHz": 7.64, "highest_NQR_line_MHz": 2.21}, "O4": {"Vzz_1e21_V_per_m2": -13.2, "asymmetry": 0.29, "isotope": "17O", "quadrupole_coupling_size_MHz": 8.16, "highest_NQR_line_MHz": 2.41}, "O5": {"Vzz_1e21_V_per_m2": -14.8, "asymmetry": 0.8, "isotope": "17O", "quadrupole_coupling_size_MHz": 9.19, "highest_NQR_line_MHz": 2.51}, "O6": {"Vzz_1e21_V_per_m2": -12.4, "asymmetry": 0.86, "isotope": "17O", "quadrupole_coupling_size_MHz": 7.68, "highest_NQR_line_MHz": 2.08}, "O7": {"Vzz_1e21_V_per_m2": 21.1, "asymmetry": 0.83, "isotope": "17O", "quadrupole_coupling_size_MHz": 13.1, "highest_NQR_line_MHz": 3.56}, "O8": {"Vzz_1e21_V_per_m2": 21.8, "asymmetry": 0.63, "isotope": "17O", "quadrupole_coupling_size_MHz": 13.5, "highest_NQR_line_MHz": 3.79}, "O9": {"Vzz_1e21_V_per_m2": -11.4, "asymmetry": 0.71, "isotope": "17O", "quadrupole_coupling_size_MHz": 7.08, "highest_NQR_line_MHz": 1.96}, "O10": {"Vzz_1e21_V_per_m2": 21.1, "asymmetry": 0.85, "isotope": "17O", "quadrupole_coupling_size_MHz": 13.0, "highest_NQR_line_MHz": 3.53}, "O11": {"Vzz_1e21_V_per_m2": -12.1, "asymmetry": 0.86, "isotope": "17O", "quadrupole_coupling_size_MHz": 7.51, "highest_NQR_line_MHz": 2.03}, "N1": {"Vzz_1e21_V_per_m2": -6.58, "asymmetry": 0.38, "isotope": "14N", "quadrupole_coupling_size_MHz": 3.25, "highest_NQR_line_MHz": 2.75}, "N2": {"Vzz_1e21_V_per_m2": -9.7, "asymmetry": 0.38, "isotope": "14N", "quadrupole_coupling_size_MHz": 4.79, "highest_NQR_line_MHz": 4.05}, "N3": {"Vzz_1e21_V_per_m2": 0.34, "asymmetry": 0.91, "isotope": "14N", "quadrupole_coupling_size_MHz": 0.166, "highest_NQR_line_MHz": 0.162}, "H1": {"Vzz_1e21_V_per_m2": 3.6, "asymmetry": 0.1, "isotope": "2H", "quadrupole_coupling_size_MHz": 0.249, "highest_NQR_line_MHz": 0.193}, "H2": {"Vzz_1e21_V_per_m2": 3.43, "asymmetry": 0.1, "isotope": "2H", "quadrupole_coupling_size_MHz": 0.237, "highest_NQR_line_MHz": 0.183}, "H3": {"Vzz_1e21_V_per_m2": 3.97, "asymmetry": 0.11, "isotope": "2H", "quadrupole_coupling_size_MHz": 0.275, "highest_NQR_line_MHz": 0.213}, "H4": {"Vzz_1e21_V_per_m2": 2.79, "asymmetry": 0.08, "isotope": "2H", "quadrupole_coupling_size_MHz": 0.192, "highest_NQR_line_MHz": 0.148}, "H5": {"Vzz_1e21_V_per_m2": 3.74, "asymmetry": 0.14, "isotope": "2H", "quadrupole_coupling_size_MHz": 0.259, "highest_NQR_line_MHz": 0.203}, "H6": {"Vzz_1e21_V_per_m2": 3.32, "asymmetry": 0.12, "isotope": "2H", "quadrupole_coupling_size_MHz": 0.229, "highest_NQR_line_MHz": 0.179}, "H7": {"Vzz_1e21_V_per_m2": 2.7, "asymmetry": 0.06, "isotope": "2H", "quadrupole_coupling_size_MHz": 0.187, "highest_NQR_line_MHz": 0.143}, "H8": {"Vzz_1e21_V_per_m2": 3.54, "asymmetry": 0.11, "isotope": "2H", "quadrupole_coupling_size_MHz": 0.244, "highest_NQR_line_MHz": 0.19}, "H9": {"Vzz_1e21_V_per_m2": 3.19, "asymmetry": 0.13, "isotope": "2H", "quadrupole_coupling_size_MHz": 0.22, "highest_NQR_line_MHz": 0.172}, "H10": {"Vzz_1e21_V_per_m2": 3.43, "asymmetry": 0.11, "isotope": "2H", "quadrupole_coupling_size_MHz": 0.237, "highest_NQR_line_MHz": 0.185}}}, "structure": {"cell": {"a": 7.349, "b": 8.452, "c": 9.924, "alpha": 94.57, "beta": 104.44, "gamma": 97.09}, "sites": [["Ca", "2i", 0.2995, 0.3242, 0.4996], ["Cu", "1a", 0, 0, 0], ["C", "2i", 0.1085, 0.8533, 0.2403], ["C", "2i", 0.1651, 0.7552, 0.1297], ["C", "2i", 0.2073, 0.7428, 0.9076], ["C", "2i", 0.2331, 0.6104, 0.1482], ["C", "2i", 0.2496, 0.5271, 0.279], ["C", "2i", 0.2779, 0.5979, 0.9279], ["O", "2i", -0.0001, 0.1646, 0.425], ["O", "2i", 0.0232, 0.9714, 0.1983], ["O", "2i", 0.1122, 0.4271, 0.2841], ["O", "2i", 0.1492, 0.818, 0.361], ["O", "2i", 0.2103, 0.5529, 0.6006], ["O", "2i", 0.2991, 0.1964, 0.0677], ["O", "2i", 0.2946, 0.2615, 0.7457], ["O", "2i", 0.3954, 0.0872, 0.622], ["O", "2i", 0.4068, 0.5511, 0.3691], ["O", "2i", 0.4257, 0.0671, 0.8436], ["O", "2i", 0.465, 0.2002, 0.3486], ["N", "2i", 0.1473, 0.8167, 0.0072], ["N", "2i", 0.285, 0.5303, 0.0449], ["N", "2i", 0.3715, 0.1384, 0.7392], ["H", "2i", -0.0104, 0.0762, 0.3527], ["H", "2i", 0.0696, 0.8666, 0.5065], ["H", "2i", 0.0955, 0.5793, 0.6223], ["H", "2i", 0.1952, 0.7957, 0.8107], ["H", "2i", 0.2945, 0.6529, 0.6052], ["H", "2i", 0.2938, 0.3096, 0.0527], ["H", "2i", 0.3223, 0.534, 0.8455], ["H", "2i", 0.3542, 0.1536, -0.0051], ["H", "2i", 0.4125, 0.1927, 0.2463], ["H", "2i", 0.5085, 0.0967, 0.3655]], "relaxed_in": "r²SCAN+U+rVV10 (U = 3 eV on Cu)", "starting_structure": "a measured one from the Crystallography Open Database"}, "ground_state": {"method": "r²SCAN+U+rVV10", "program": "dft", "energy_above_hull_meV_per_atom": 253, "magnetic_order": "ferromagnetic", "kind_of_order_is_decided_in_this_method": false}, "notes_on_the_results": {"notes": ["By Löwdin's projections, Cu's d orbitals hold 9.27 electrons, and dxy + dx²−y² − (dxz + dyz)/2 − dz² is −0.64, with z along the axis of Vzz. These counts move charge from anions to cations, so they compare only between sites with like neighbours, and to about 0.03 electron. A positive imbalance makes Vzz more positive, but uneven p orbitals, which aren't counted, often outweigh it.", "Where the asymmetry is near 1, Vzz's sign and axis say little.", "The remaining notes are on the crystal's structure and ground state.", "Its volume ends 7% smaller than in the measured structure from which it began. The calculation leaves out thermal and zero-point expansion.", "The lowest calculated mixture of competing phases rests on the fitted energy of Cu, with which that metal's compounds are usually off by 0.1 eV for each of its atoms, and seldom by over 0.3. Alloys and other metal-rich compounds of Cu are left out in r²SCAN+U+rVV10, and one of them might lower the mixture.", "The magnetic order is undecided, since the lowest states are too close to rank with confidence. The spins lie 7.3 Å or more apart and hardly couple, so they would be paramagnetic at all but the lowest temperatures.", "The electrons with a U may settle in several states, and this is the lowest that a search found in this cell."]}, "run_times": {"this_property": ["r²SCAN+U+rVV10 single point with electric field gradients (63 atoms, 90 k-points, spin-polarised): 2.7 min on 16 vCPUs (AMD EPYC).", "r²SCAN+U+rVV10 single point (63 atoms, 90 k-points, spin-polarised): 3.5 min on 16 vCPUs (AMD EPYC).", "Together these used 1.7 vCPU-hours."]}}